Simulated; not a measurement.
{"formula": "Ag2CdSiTe4", "space_group": "I-42m", "property": "band gap under pressure", "method": {"name": "r²SCAN+rVV10, from cells of slightly less and more volume with the shape and atoms relaxed, at 0 K", "program": "dft", "known_error": "In our tests of r²SCAN on nine mostly stiff crystals without moments, the gap's dE/d ln V was on average 1.0 eV from the measured one and its dE/dP 7 meV per GPa, though a soft crystal's error per GPa can be many times that."}, "notes": ["The slopes leave out spin–orbit coupling, which can change them.", "The remaining notes are on the crystal's structure and ground state.", "r²SCAN+rVV10 puts Cu's and Ag's filled d levels too high, so such a compound's gap is typically 0.6 to 1.1 eV too narrow, and can close.", "With spin–orbit coupling a gap in r²SCAN+rVV10 is usually too narrow, so it needn't be nearer the real one than the gap without."], "values": {"gap_slope_with_pressure_meV_per_GPa": 54.1, "gap_slope_with_log_volume_eV": -2.59, "least_direct_gap_slope_with_log_volume_eV": -2.59, "hydrostatic_bulk_modulus_GPa": 47.9}, "structure": {"cell": {"a": 6.272, "c": 12.604}, "sites": [["Ag", "4d", 0, 0.5, 0.25], ["Cd", "2a", 0, 0, 0], ["Si", "2b", 0, 0, 0.5], ["Te", "8i", 0.2276, 0.2276, 0.3785]], "relaxed_in": "r²SCAN+rVV10", "starting_structure": "a calculated one, made by putting other elements into a structure from the Materials Project or the Crystallography Open Database and relaxing it with the learned potential PET-OMat"}, "ground_state": {"method": "r²SCAN+rVV10", "program": "dft", "energy_above_hull_meV_per_atom": 13, "band_gap_eV": 0.65, "band_gap_with_spin_orbit_eV": 0.46, "magnetic_order": "none"}, "notes_on_the_results": {"notes": ["With 2% less and more volume (steps of 0.02 in ln V), and the shape and atoms relaxed, the pressure changes by +1.01 and −0.91 GPa, which is a bulk modulus of 47.9 GPa. Each 1% of volume changes a by 0.33% and c by 0.35%.", "The r²SCAN+rVV10 gap changes by +53 meV when squeezed and by −51 meV when stretched, so dE/d ln V is −2.59 eV and dE/dP is 54.1 meV per GPa.", "The gap stays direct, so the least direct gap has nearly the same slope."]}, "run_times": {"this_property": ["r²SCAN+rVV10 relaxation in a fixed cell, 5 runs (8 atoms, 147 k-points): from 10 s (1 step) to 31 s (3 steps) on 16 vCPUs, summing to 1.9 min.", "r²SCAN+rVV10 single point with band energies, 3 runs (8 atoms, 5×5×5 k-mesh, bands at 31 k-points): 20 to 38 s each on 4 vCPUs, summing to 90 s.", "Together these used 37 vCPU-minutes."]}}